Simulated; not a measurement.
{"material": "amorphous Dy₀.₆Hf₀.₄O₁.₇ on SiGe₃", "family": "amorphous insulators on silicon, germanium and other cubic channels", "design": {"channel": "SiGe3", "host": "Dy", "guest": "Hf", "share": 0.4, "nitrogen": 0}, "what": "one cell of amorphous Dy₀.₆Hf₀.₄O₁.₇", "formula": "Dy22Hf15O63", "method": "Quenched from the melt with the learned potential PET-MAD, which also gave the vibrations, and relaxed with its cell in r²SCAN (our DFT code). The gap with vibrations is from one snapshot, so its difference from the gap at rest is noisy. A gap is at Γ. It passes over one filled level for every 20 anions, and up to as many empty ones that are spread over fewer than ten atoms. The optical permittivity is from r²SCAN in VASP.", "check_against_measurements": {"summary": "This method failed its check, against internal photoemission from one group on 12 channels and photoemission from seven groups on silicon. Between channels, a change in the insulator's conduction edge over the channel's valence edge was 0.68 eV off (root mean square), where 0.5 was allowed and predicting no change gives 0.70. A change of insulator was 0.69 eV off for electrons, against 0.64, and 0.87 for holes, against 0.92. Without silica, both were about twice as far off as predicting no change. Against internal photoemission, the conduction edges of insulators other than silica lay 0.5 eV too low on silicon, on average, and 0.5 eV too high on germanium. Barriers for holes were 0.7 eV too high on average, and Al₂O₃'s and HfO₂'s on silicon 0.9 to 2.3 eV too high. Nine of the alloy channels weren't compared, SiGe among them. The channel's gap, which the barrier for electrons subtracts, is unchecked, as are the density, the permittivity and the bonds.", "properties": {}}, "known_limit": "Where our DFT code holds a lanthanide's 4f shell in the core, it uses pslibrary's PAW files with an added f projector. That projector was set by agreement with VASP, so a repeat in VASP isn't wholly independent.", "caveats": ["The learned potential treated Dy as Y. DFT has Dy with its 4f shell in the core, so the edges leave out any 4f levels.", "By our own rule, a cell is partly crystallised if its cations' strongest Bragg peak is over half a perfect crystal's. Glassy ones have 0.15 to 0.4 of it, and some lie between.", "The hybrid's gaps of these glasses can miss those of real films by about 2 eV either way. Silica's is 9.9 eV against a measured 8.9 (Afanas'ev and Stesmans, 2000)."], "quench_ps": 13.8, "partly_crystallised": false, "density_g_cm3": 8.425, "optical_permittivity_zz": 3.822, "gap_ev": {"r2scan": 4.33, "hse06": 5.32, "dielectric_dependent_pbe0": 6.164, "dielectric_dependent_pbe0_with_vibrations": 5.985}, "cations": {"Dy": {"anions_around": 6.5, "median_bond_angstrom": 2.285}, "Hf": {"anions_around": 5.933, "median_bond_angstrom": 2.096}}, "largest_force_left_ev_angstrom": 0.047, "structure_from_learned_potential": {"lattice_angstrom": [[11.244, 0.0, 0.0], [0.0, 11.244, 0.0], [0.0, 0.0, 11.244]], "sites_fractional": [["Dy", 0.1517, 0.081, 0.7827], ["O", 0.3171, 0.9628, 0.6985], ["O", 0.6012, 0.9808, 0.2809], ["Hf", 0.7259, 0.835, 0.7072], ["Dy", 0.216, 0.1978, 0.0794], ["Hf", 0.5194, 0.6859, 0.1085], ["Hf", 0.4583, 0.2055, 0.9002], ["Dy", 0.103, 0.7159, 0.7462], ["O", 0.2416, 0.1811, 0.6301], ["O", 0.2348, 0.3163, 0.2515], ["O", 0.7095, 0.4833, 0.4715], ["Dy", 0.2154, 0.2598, 0.4417], ["O", 0.0683, 0.7598, 0.4613], ["O", 0.0946, 0.223, 0.9249], ["O", 0.5265, 0.1583, 0.7343], ["Hf", 0.9509, 0.8813, 0.5276], ["Dy", 0.6738, 0.1418, 0.3677], ["O", 0.4214, 0.2741, 0.5357], ["Dy", 0.2652, 0.6279, 0.9755], ["Hf", 0.628, 0.601, 0.3598], ["O", 0.8315, 0.2157, 0.7199], ["O", 0.5166, 0.6811, 0.4828], ["O", 0.6042, 0.5401, 0.1931], ["O", 0.8339, 0.9838, 0.0926], ["Hf", 0.6922, 0.1128, 0.6573], ["Dy", 0.7988, 0.6628, 0.9576], ["O", 0.5451, 0.2346, 0.2687], ["O", 0.4225, 0.7132, 0.8406], ["Hf", 0.5646, 0.3834, 0.5475], ["Dy", 0.0043, 0.846, 0.0089], ["Dy", 0.5312, 0.4869, 0.8508], ["O", 0.8039, 0.9752, 0.6035], ["Hf", 0.4059, 0.1033, 0.6074], ["O", 0.0082, 0.4999, 0.2798], ["Dy", 0.8877, 0.3783, 0.3701], ["Dy", 0.7433, 0.844, 0.2236], ["O", 0.0839, 0.8988, 0.6619], ["Dy", 0.3688, 0.9, 0.8939], ["O", 0.4417, 0.5449, 0.0223], ["O", 0.33, 0.55, 0.2501], ["Dy", 0.9814, 0.0529, 0.2947], ["O", 0.2918, 0.7278, 0.6106], ["O", 0.8659, 0.9117, 0.3679], ["O", 0.5582, 0.8478, 0.6262], ["O", 0.5736, 0.0546, 0.5242], ["Hf", 0.1703, 0.4842, 0.2073], ["Dy", 0.3388, 0.5936, 0.4406], ["O", 0.0185, 0.2556, 0.4701], ["O", 0.8689, 0.7451, 0.6295], ["O", 0.1958, 0.5501, 0.8024], ["O", 0.9854, 0.6601, 0.8929], ["O", 0.6608, 0.9851, 0.7848], ["Hf", 0.9415, 0.1505, 0.0], ["O", 0.7866, 0.6807, 0.3399], ["O", 0.8425, 0.2001, 0.3062], ["Hf", 0.2224, 0.8862, 0.528], ["Dy", 0.2443, 0.8456, 0.2108], ["O", 0.2909, 0.0326, 0.1731], ["O", 0.3038, 0.0909, 0.9066], ["O", 0.4077, 0.246, 0.0721], ["O", 0.1879, 0.8097, 0.9031], ["O", 0.038, 0.1567, 0.1466], ["O", 0.6911, 0.2522, 0.5285], ["O", 0.4945, 0.464, 0.3961], ["O", 0.1476, 0.666, 0.1518], ["O", 0.6546, 0.4097, 0.7074], ["Dy", 0.2762, 0.403, 0.6837], ["O", 0.5579, 0.7547, 0.2704], ["Dy", 0.7911, 0.5519, 0.6413], ["Dy", 0.5049, 0.8803, 0.4301], ["O", 0.1796, 0.4456, 0.0391], ["Dy", 0.4734, 0.0837, 0.1682], ["O", 0.3743, 0.7868, 0.0731], ["Dy", 0.4622, 0.3983, 0.2002], ["O", 0.9287, 0.461, 0.5399], ["O", 0.0886, 0.995, 0.4514], ["O", 0.3474, 0.0076, 0.4647], ["Hf", 0.7629, 0.3333, 0.866], ["O", 0.6459, 0.7878, 0.0397], ["O", 0.3817, 0.3482, 0.8342], ["Hf", 0.9569, 0.3159, 0.6323], ["O", 0.8898, 0.4386, 0.7674], ["O", 0.652, 0.6682, 0.7394], ["O", 0.2287, 0.4415, 0.4949], ["O", 0.0092, 0.012, 0.9075], ["O", 0.3112, 0.7978, 0.3858], ["O", 0.7674, 0.1455, 0.9341], ["O", 0.8781, 0.7328, 0.119], ["Dy", 0.9826, 0.7009, 0.2835], ["O", 0.596, 0.3102, 0.9296], ["O", 0.8969, 0.3313, 0.984], ["Dy", 0.0489, 0.4242, 0.8918], ["O", 0.5316, 0.0271, 0.9879], ["O", 0.0582, 0.8869, 0.1961], ["O", 0.7117, 0.5014, 0.9269], ["Hf", 0.4676, 0.7013, 0.67], ["O", 0.8066, 0.8419, 0.8728], ["O", 0.0988, 0.3307, 0.7247], ["Hf", 0.7079, 0.9791, 0.9579], ["O", 0.4481, 0.5166, 0.6484]]}, "structure_after_r2scan": {"lattice_angstrom": [[11.303, -0.071, 0.395], [-0.071, 10.851, 0.033], [0.395, 0.033, 11.682]], "sites_fractional": [["Dy", 0.1613, 0.1, 0.7983], ["O", 0.3099, 0.9609, 0.7367], ["O", 0.6016, 0.9843, 0.278], ["Hf", 0.7015, 0.8413, 0.6918], ["Dy", 0.213, 0.1934, 0.0848], ["Hf", 0.5325, 0.6897, 0.1123], ["Hf", 0.4589, 0.2158, 0.9034], ["Dy", 0.1436, 0.7455, 0.7746], ["O", 0.2494, 0.1711, 0.6322], ["O", 0.1674, 0.2729, 0.2658], ["O", 0.7163, 0.5063, 0.4781], ["Dy", 0.1945, 0.218, 0.4513], ["O", 0.0578, 0.7704, 0.435], ["O", 0.0964, 0.2276, 0.9389], ["O", 0.5169, 0.15, 0.7433], ["Hf", 0.9357, 0.8859, 0.5201], ["Dy", 0.6808, 0.1438, 0.3599], ["O", 0.4413, 0.2686, 0.5648], ["Dy", 0.2753, 0.6165, 0.9896], ["Hf", 0.633, 0.6074, 0.3578], ["O", 0.8212, 0.2286, 0.7173], ["O", 0.5151, 0.6886, 0.48], ["O", 0.6215, 0.5457, 0.1904], ["O", 0.8309, 0.9798, 0.0668], ["Hf", 0.6856, 0.1299, 0.6472], ["Dy", 0.8149, 0.6729, 0.9595], ["O", 0.5585, 0.2343, 0.2579], ["O", 0.4048, 0.7077, 0.8318], ["Hf", 0.5703, 0.3935, 0.5477], ["Dy", 0.0175, 0.8683, 0.026], ["Dy", 0.5331, 0.5053, 0.8411], ["O", 0.7961, 0.9906, 0.5935], ["Hf", 0.4091, 0.0809, 0.6202], ["O", 0.001, 0.4939, 0.2924], ["Dy", 0.8798, 0.3766, 0.3989], ["Dy", 0.752, 0.8568, 0.2175], ["O", 0.0707, 0.8763, 0.6383], ["Dy", 0.3769, 0.9068, 0.9052], ["O", 0.4565, 0.5465, 0.027], ["O", 0.3248, 0.5016, 0.2631], ["Dy", 0.9978, 0.0692, 0.2953], ["O", 0.2792, 0.7246, 0.6026], ["O", 0.8644, 0.9358, 0.3633], ["O", 0.5296, 0.8698, 0.6285], ["O", 0.5745, 0.0638, 0.5184], ["Hf", 0.1616, 0.4598, 0.2182], ["Dy", 0.3428, 0.5709, 0.4394], ["O", 0.0057, 0.2447, 0.4906], ["O", 0.8353, 0.752, 0.5996], ["O", 0.196, 0.556, 0.8241], ["O", 0.9935, 0.7031, 0.8944], ["O", 0.6645, 0.9989, 0.777], ["Hf", 0.9345, 0.1456, 0.9944], ["O", 0.7858, 0.6977, 0.3305], ["O", 0.8556, 0.2081, 0.2985], ["Hf", 0.2006, 0.865, 0.5028], ["Dy", 0.2479, 0.8354, 0.2092], ["O", 0.2993, 0.03, 0.1825], ["O", 0.3045, 0.1016, 0.923], ["O", 0.4084, 0.2502, 0.0786], ["O", 0.2006, 0.8212, 0.9422], ["O", 0.0393, 0.0929, 0.115], ["O", 0.7065, 0.2645, 0.5111], ["O", 0.5083, 0.4606, 0.3925], ["O", 0.1613, 0.6476, 0.1618], ["O", 0.6488, 0.407, 0.7016], ["Dy", 0.2904, 0.3778, 0.6752], ["O", 0.5563, 0.7556, 0.269], ["Dy", 0.789, 0.556, 0.6554], ["Dy", 0.4979, 0.8826, 0.4232], ["O", 0.1804, 0.4252, 0.0532], ["Dy", 0.4812, 0.0834, 0.1629], ["O", 0.3875, 0.7831, 0.0755], ["Dy", 0.4839, 0.3994, 0.1908], ["O", 0.9313, 0.4662, 0.5546], ["O", 0.102, 0.0135, 0.443], ["O", 0.342, 0.9924, 0.4826], ["Hf", 0.7667, 0.3383, 0.8685], ["O", 0.6584, 0.7977, 0.0444], ["O", 0.3843, 0.3583, 0.8366], ["Hf", 0.9646, 0.3218, 0.6461], ["O", 0.904, 0.4458, 0.776], ["O", 0.6215, 0.6682, 0.7123], ["O", 0.2331, 0.4127, 0.5011], ["O", 0.001, 0.0151, 0.8854], ["O", 0.3098, 0.7798, 0.3746], ["O", 0.7665, 0.1488, 0.929], ["O", 0.8881, 0.7378, 0.1179], ["Dy", 0.9811, 0.6972, 0.2761], ["O", 0.5961, 0.3252, 0.9303], ["O", 0.8909, 0.336, 0.9838], ["Dy", 0.0597, 0.4207, 0.8966], ["O", 0.5338, 0.0261, 0.9841], ["O", 0.0643, 0.8773, 0.2069], ["O", 0.7163, 0.525, 0.8919], ["Hf", 0.4486, 0.7064, 0.6607], ["O", 0.7717, 0.8212, 0.8452], ["O", 0.1051, 0.313, 0.736], ["Hf", 0.7058, 0.9735, 0.9407], ["O", 0.4399, 0.5161, 0.6322]]}, "run_times": ["r²SCAN and HSE06 on the channel's crystal in our DFT code (8 atoms): 227 s on 16 vCPUs (AMD EPYC).", "melt, quench and vibrations of the glass with PET-MAD, 6 runs (100 atoms): 856 to 1,541 s each on 4 vCPUs (AMD EPYC, Intel Xeon).", "r²SCAN relaxation of the glass in our DFT code, 6 runs (100 atoms): 119 to 404 s each on 16 vCPUs (AMD EPYC, Intel Xeon).", "levels of the glass in our DFT code, once with HSE06 and twice with dielectric-dependent PBE0, 6 runs (100 atoms): 365 to 754 s each on 16 vCPUs (AMD EPYC).", "melt and quench of the insulator on the channel with PET-MAD, 10 runs (220 atoms): 492 to 1,207 s each on 16 vCPUs (AMD EPYC, Intel Xeon).", "r²SCAN relaxation of the stack in our DFT code, 10 runs (220 atoms): 220 to 451 s each on 16 vCPUs (AMD EPYC)."]}